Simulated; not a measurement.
{"formula": "VP2O6", "space_group": "C2/c", "property": "Bader charges", "method": {"name": "r²SCAN+U (U = 1 eV on V), with Bader's analysis of the density", "program": "our DFT code", "known_error": "In our tests on over 100 crystals, our DFT code's and VASP's mean charges of an element differed by 0.01 e in the median, and by about 0.3 e at most, in perchlorates, where our DFT code's match a calculation with all the electrons."}, "notes": ["Sites are numbered by element in the order of the structure's list, and are given only where an element's atoms differ by 0.05 e or more.", "A Bader charge is not an oxidation state: in a salt it's usually smaller, and in an alloy it also counts how the atoms share the space.", "Our own script averages the atoms' charges, and gives any maximum of the density on a bond between two like atoms of a non-metal or metalloid to those atoms.", "The remaining notes are on the crystal's structure and ground state.", "In our tests on oxides, the gap in r²SCAN with a U missed measured ones by 0.5 eV on average, and was about as often too wide as too narrow.", "r²SCAN+U can choose the wrong magnetic order, or give one to a crystal that really has none."], "caution": "The crystal's structure or ground state is in some doubt; see the notes after the results.", "values": {"mean_charges_e": {"V": 1.61, "P": 3.89, "O": -1.57}, "charges_of_unlike_sites_e": {"O1": -1.55, "O2": -1.55, "O3": -1.6}, "mean_basin_volumes_Å3": {"V": 10.2, "P": 2.8, "O": 14.7}}, "structure": {"cell": {"a": 9.903, "b": 8.915, "c": 4.987, "beta": 107.14}, "sites": [["V", "4e", 0, 0.1018, 0.25], ["P", "8f", 0.21, 0.4094, 0.2341], ["O", "8f", 0.1314, 0.0757, 0.6728], ["O", "8f", 0.1481, 0.2576, 0.1941], ["O", "8f", 0.1476, 0.4973, 0.4519]], "relaxed_in": "r²SCAN+U (U = 1 eV on V)", "starting_structure": "a calculated one from the Alexandria database"}, "ground_state": {"method": "r²SCAN+U", "program": "our DFT code", "energy_above_hull_meV_per_atom": 16, "magnetic_order": "antiferromagnetic"}, "notes_on_the_results": {"notes": ["The remaining notes are on the crystal's structure and ground state.", "Learned potentials relaxed some other structures of this formula and put them higher, and DFT didn't calculate them, so one may still be lower."]}, "run_times": {"this_property": ["Our DFT code, r²SCAN+U single point with Bader charges (36 atoms, 96 k-points, spin-polarised): 48 s on 16 vCPUs (AMD EPYC)."]}}